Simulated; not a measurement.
{"formula": "SrTeSe2", "space_group": "Pm", "property": "point defect", "of": {"defect": "N on Se's site", "site": ["Se", "2c", -0.0094, 0.25, 0.6492]}, "method": {"name": "r²SCAN+rVV10 supercell at one k-point, searched from several starting structures in PBEsol, corrected for its size, and set against HSE06's band edges", "program": "VASP 6.6.1, with our DFT code for the band edges and the permittivity, and pydefect 0.10.1 for the correction", "known_error": "Twenty-four acceptors' levels were 0.26 eV from measured ones on average, and mostly too deep; formation energies were 0.5 eV off for Schottky and Frenkel pairs, nearly all in halides, and a like calculation of neutral oxygen vacancies was 0.8 eV off."}, "notes": ["Charges from +1 to −1 were calculated, in a supercell of 48 atoms whose images lie 11.5 Å apart. There, at one mean-value k-point, away from Γ, VASP relaxed eleven defect structures with PBEsol, and then, with r²SCAN+rVV10, the best at each charge that the defect held. A relaxation stops, often at its first step in the second functional, once it is predicted to gain under 4 meV more in the first or 8 meV in the second, and that gain is counted. One that runs out of steps may have up to 50 meV left. The size correction (after Kumagai and Oba) uses a static permittivity of 9 to 41 by axis. Of two sites it is on the one that is lowest at a charge of −1, by 0.67 eV in PBEsol. Its other charges were started only there, and on another site its levels may differ.", "Only the nearest neighbours are listed, so longer bonds may be left out.", "The remaining notes are on the crystal's structure and ground state.", "Without spin–orbit coupling, a narrow gap in r²SCAN+rVV10 of a compound of Sb, Te, Hg or Tl can be too wide as well as too narrow.", "With spin–orbit coupling a gap in r²SCAN+rVV10 is usually too narrow, so it needn't be nearer the real one than the gap without."], "caution": "Some of these results are doubtful; see the notes after them.", "structure": {"cell": {"a": 4.434, "b": 7.746, "c": 7.077, "beta": 92.34}, "sites": [["Sr", "1a", 0, 0, 0], ["Sr", "1b", 0.0126, 0.5, 0.3013], ["Te", "1a", 0.2559, 0, 0.4734], ["Te", "1b", 0.3258, 0.5, 0.8731], ["Se", "2c", -0.0094, 0.25, 0.6492], ["Se", "2c", 0.5133, 0.2546, 0.1405]], "relaxed_in": "r²SCAN+rVV10", "starting_structure": "a calculated one from the Alexandria database"}, "values": {"host_band_gap_eV": 0.94, "stable_charges": [0, -1], "transition_levels": [{"charges": "0/-1", "above_valence_band_eV": 0.01, "below_conduction_band_eV": 0.93, "kind": "shallow acceptor"}], "formation_energy_with_fermi_level_at_valence_band_top_eV": {"+1": 4.52, "0": 3.88, "-1": 3.89}, "formation_energy_with_fermi_level_in_mid_gap_eV": 3.42, "growth_for_these_energies": {"favours_the_defect": "most", "chemical_potentials_from_elements_at_0_K_eV": {"N": -1.03, "Se": -0.09}, "in_equilibrium_with": ["the phases into which the crystal would decompose, in its place", "N₂ gas at 1000 K and 1 bar", "elemental Te", "solid SrSe from the Materials Project", "solid SrTeSe₃ (structure by analogy)"]}}, "ground_state": {"method": "r²SCAN+rVV10", "program": "our DFT code", "energy_above_hull_meV_per_atom": 56, "magnetic_order": "none"}, "notes_on_the_results": {"notes": ["Aligned by the mean electrostatic potential, HSE06's valence-band top lies 0.21 eV below r²SCAN+rVV10's, and its conduction-band bottom 0.14 eV above r²SCAN+rVV10's, whose gap is 0.59 eV with the supercell's settings. These values leave out spin–orbit coupling, which narrows the ground state's gap by 0.12 eV. Unless it is said below, a deep level stays put while those edges move, so its depth changes by that edge's shift.", "The level (0/−1) is shallow: no deeper state of its hole was found by a search that began in PBEsol, and a hydrogen-like model with a calculated band mass of 0.51 free-electron masses binds it by roughly 0.012 eV. No positive state was found to be stable in the gap (though the crossing (+1/−1) lies only 0.32 eV inside the valence band).", "At a charge of −1, it has 2 Te at 2.05 to 2.14 Å and 2 Sr at 2.82 to 2.88 Å, where Se had 2 Te at 2.61 to 2.88 Å and 2 Sr at 3.14 Å, and lies 0.5 Å off the site.", "At a charge of +1 it or the atoms near it can rearrange, but the best such structure that was found misses being stable by 0.64 eV where it comes nearest: it has 1 Se at 1.82 Å, 1 Te at 2.09 Å and 1 Sr at 2.46 Å, where Se had 2 Te at 2.61 to 2.88 Å and 2 Sr at 3.14 Å (of which 1 Sr is now 4.93 Å away and 1 Te is now 4.58 Å away), and lies 2.1 Å off the site.", "These energies put the crystal 56 meV per atom above its competing phases of other formulas, so it is taken as level with them, which narrows the chemical potentials' range or fixes them.", "N₂ is taken as no richer than at 1000 K and 1 bar, and all else is at 0 K. No growth is in equilibrium with so unstable a crystal. Its own atoms' chemical potentials are on average 0.06 eV higher than those that are used, and one element's may be many times that, which would shift the formation energies, but not the levels."]}, "run_times": {"this_property": ["Our DFT code, r²SCAN single point, 2 runs (8 atoms): 14 s (45 k-points) and 21 s (168 k-points) on 4 vCPUs (AMD EPYC).", "Our DFT code, r²SCAN single point with band energies (8 atoms, 90 k-points, bands at 176 k-points): 17 s on 16 vCPUs (AMD EPYC).", "Our DFT code, r²SCAN single point with band energies, 2 runs (8 atoms, 90 k-points): 19 s (bands at 20 k-points) and 25 s (bands at 30 k-points) on 4 vCPUs (AMD EPYC).", "Our DFT code, HSE06 single point with band energies (8 atoms, 72 k-points, bands at 4 k-points): 2.3 min on 16 vCPUs (AMD EPYC).", "Our DFT code, r²SCAN single point with band energies (8 atoms, 84 k-points, bands at 4 k-points): 17 s on 4 vCPUs (Intel Xeon).", "Our DFT code, r²SCAN DFPT Γ-point phonons, permittivity and Born charges with their ground state (8 atoms, 90 k-points, 420-point k-mesh for the density and further k-points of its own for the field's response): 90 s on 16 vCPUs (AMD EPYC).", "pydefect, finite-size charge corrections, 11 runs: 2 to 3 s each on 4 vCPUs, summing to 25 s.", "Its runs, timed or not, include those on the perfect crystal, and any on an element, but not those behind its hull of competing phases."]}}